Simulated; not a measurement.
{"series": "Core levels after adsorption of MoF6 on the bare (100) faces of cubic nitrides and carbides", "what_changes": "the compound", "about": "These values are gathered from the members' own records, and the series may have further members that aren't given here. A pair of members is compared in the methods that have both. The methods disagree on it if two put it in opposite orders, each by more than any stated margin, and it's otherwise too close to tell if one is within that margin. Signs are counted likewise. A percentage is null where the mean size is within the margin. Agreement between methods doesn't show that they're right.", "quantities": [{"quantity": "Mo 3d5/2 binding energy from the Fermi level, in eV", "methods_and_checks": ["Plane-wave PAW DFT in VASP 6.6.1, as the difference of total energies with and without a core hole, corrected on a surface for the hole's periodic images. Each functional takes the same structure, which r²SCAN+rVV10 in our DFT code relaxed, mostly from a learned potential's proposal. Each element's binding energies are tied to one measured line, so the functionals' agreement on their size shows little, and it's their changes between members that test them. The runs have a frozen core, and on our test molecules r²SCAN's 2p shifts of Al, Si, P and S were on average 6 to 7% larger than all-electron PySCF's, by up to 0.6 eV, and some metals' were off by as large a share or more. A small shift whose initial- and final-state parts nearly cancel can be off by a larger one. A member with unlike atoms of an element gives the sort that its note names. Unless the quantity names an element, that atom can be of another element from one member to the next, as the one that binds comes first. Outside metals each face has its own zero, its vacuum level, so a change of binding energy between faces includes that of their potentials, and spectra wouldn't show it as it stands. Members can differ in their site and coverage, and their own records have the known errors."], "members": [{"member": "bare TiN(100)", "note": "3d5/2 of Mo in MoF6, bonded to 6 F, and to N of the surface; its sort is unchecked against measurements", "r²SCAN": 230.12, "RPBE": 230.05, "PBEsol": 230.08}, {"member": "bare cubic TaN(100), distorted", "note": "3d5/2 of Mo in MoF6, bonded to 6 F, and to N of the surface; its own record has a doubt; its sort is unchecked against measurements. Here the slab is probably too thin or too distorted, so Ta's lines may be off by 0.8 eV, which can be most of a shift, and others are less sure.", "r²SCAN": 230.09, "RPBE": 229.95, "PBEsol": 229.97}], "agreement": {"margin": 0.1, "all methods": {"on_each_member's_sign": {"agree": 2, "disagree": 0}, "on_each_pair's_order": {"agree": 0, "disagree": 0, "too_close_to_tell": 1}}, "RPBE against r²SCAN": {"on_each_member's_sign": {"agree": 2, "disagree": 0}, "on_each_pair's_order": {"agree": 0, "disagree": 0, "too_close_to_tell": 1}, "mean_difference": -0.105, "mean_absolute_difference_as_percent_of_the_mean_size": 0.0, "mean_absolute_difference_in_changes_between_members_as_percent_of_their_mean_size": null}, "PBEsol against r²SCAN": {"on_each_member's_sign": {"agree": 2, "disagree": 0}, "on_each_pair's_order": {"agree": 0, "disagree": 0, "too_close_to_tell": 1}, "mean_difference": -0.08, "mean_absolute_difference_as_percent_of_the_mean_size": 0.0, "mean_absolute_difference_in_changes_between_members_as_percent_of_their_mean_size": null}}}, {"quantity": "shift from free MoF6's Mo bonded to 6 F, in eV", "methods_and_checks": ["Plane-wave PAW DFT in VASP 6.6.1, as the difference of total energies with and without a core hole, corrected on a surface for the hole's periodic images. Each functional takes the same structure, which r²SCAN+rVV10 in our DFT code relaxed, mostly from a learned potential's proposal. Each element's binding energies are tied to one measured line, so the functionals' agreement on their size shows little, and it's their changes between members that test them. The runs have a frozen core, and on our test molecules r²SCAN's 2p shifts of Al, Si, P and S were on average 6 to 7% larger than all-electron PySCF's, by up to 0.6 eV, and some metals' were off by as large a share or more. A small shift whose initial- and final-state parts nearly cancel can be off by a larger one. A member with unlike atoms of an element gives the sort that its note names. Unless the quantity names an element, that atom can be of another element from one member to the next, as the one that binds comes first. Outside metals each face has its own zero, its vacuum level, so a change of binding energy between faces includes that of their potentials, and spectra wouldn't show it as it stands. Members can differ in their site and coverage, and their own records have the known errors."], "members": [{"member": "bare TiN(100)", "note": "3d5/2 of Mo in MoF6, bonded to 6 F, and to N of the surface; counted from free MoF6's Mo bonded to 6 F; its sort is unchecked against measurements", "r²SCAN": -10.85, "RPBE": -10.25, "PBEsol": -9.93}, {"member": "bare cubic TaN(100), distorted", "note": "3d5/2 of Mo in MoF6, bonded to 6 F, and to N of the surface; counted from free MoF6's Mo bonded to 6 F; its own record has a doubt; its sort is unchecked against measurements. Here the slab is probably too thin or too distorted, so Ta's lines may be off by 0.8 eV, which can be most of a shift, and others are less sure.", "r²SCAN": -10.3, "RPBE": -9.79, "PBEsol": -9.46}], "agreement": {"margin": 0.1, "all methods": {"on_each_member's_sign": {"agree": 2, "disagree": 0}, "on_each_pair's_order": {"agree": 1, "disagree": 0}}, "RPBE against r²SCAN": {"on_each_member's_sign": {"agree": 2, "disagree": 0}, "on_each_pair's_order": {"agree": 1, "disagree": 0}, "mean_difference": 0.555, "mean_absolute_difference_as_percent_of_the_mean_size": 5.2, "mean_absolute_difference_in_changes_between_members_as_percent_of_their_mean_size": 16.4}, "PBEsol against r²SCAN": {"on_each_member's_sign": {"agree": 2, "disagree": 0}, "on_each_pair's_order": {"agree": 1, "disagree": 0}, "mean_difference": 0.88, "mean_absolute_difference_as_percent_of_the_mean_size": 8.3, "mean_absolute_difference_in_changes_between_members_as_percent_of_their_mean_size": 14.5}}}, {"quantity": "F 1s binding energy from the Fermi level, in eV", "methods_and_checks": ["Plane-wave PAW DFT in VASP 6.6.1, as the difference of total energies with and without a core hole, corrected on a surface for the hole's periodic images. Each functional takes the same structure, which r²SCAN+rVV10 in our DFT code relaxed, mostly from a learned potential's proposal. Each element's binding energies are tied to one measured line, so the functionals' agreement on their size shows little, and it's their changes between members that test them. The runs have a frozen core, and on our test molecules r²SCAN's 2p shifts of Al, Si, P and S were on average 6 to 7% larger than all-electron PySCF's, by up to 0.6 eV, and some metals' were off by as large a share or more. A small shift whose initial- and final-state parts nearly cancel can be off by a larger one. A member with unlike atoms of an element gives the sort that its note names. Unless the quantity names an element, that atom can be of another element from one member to the next, as the one that binds comes first. Outside metals each face has its own zero, its vacuum level, so a change of binding energy between faces includes that of their potentials, and spectra wouldn't show it as it stands. Members can differ in their site and coverage, and their own records have the known errors."], "members": [{"member": "bare TiN(100)", "note": "1s of F in MoF6, bonded to Mo, and to Ti of the surface; its sort is unchecked against measurements", "r²SCAN": 684.42, "RPBE": 684.37, "PBEsol": 684.5}, {"member": "bare cubic TaN(100), distorted", "note": "1s of F in MoF6, bonded to Mo, and to Ta of the surface; its own record has a doubt; its sort is unchecked against measurements. Here the slab is probably too thin or too distorted, so Ta's lines may be off by 0.8 eV, which can be most of a shift, and others are less sure.", "r²SCAN": 684.82, "RPBE": 684.78, "PBEsol": 684.88}], "agreement": {"margin": 0.1, "all methods": {"on_each_member's_sign": {"agree": 2, "disagree": 0}, "on_each_pair's_order": {"agree": 1, "disagree": 0}}, "RPBE against r²SCAN": {"on_each_member's_sign": {"agree": 2, "disagree": 0}, "on_each_pair's_order": {"agree": 1, "disagree": 0}, "mean_difference": -0.045, "mean_absolute_difference_as_percent_of_the_mean_size": 0.0, "mean_absolute_difference_in_changes_between_members_as_percent_of_their_mean_size": 2.5}, "PBEsol against r²SCAN": {"on_each_member's_sign": {"agree": 2, "disagree": 0}, "on_each_pair's_order": {"agree": 1, "disagree": 0}, "mean_difference": 0.07, "mean_absolute_difference_as_percent_of_the_mean_size": 0.0, "mean_absolute_difference_in_changes_between_members_as_percent_of_their_mean_size": 5.0}}}, {"quantity": "shift from free MoF6's F bonded to Mo, in eV", "methods_and_checks": ["Plane-wave PAW DFT in VASP 6.6.1, as the difference of total energies with and without a core hole, corrected on a surface for the hole's periodic images. Each functional takes the same structure, which r²SCAN+rVV10 in our DFT code relaxed, mostly from a learned potential's proposal. Each element's binding energies are tied to one measured line, so the functionals' agreement on their size shows little, and it's their changes between members that test them. The runs have a frozen core, and on our test molecules r²SCAN's 2p shifts of Al, Si, P and S were on average 6 to 7% larger than all-electron PySCF's, by up to 0.6 eV, and some metals' were off by as large a share or more. A small shift whose initial- and final-state parts nearly cancel can be off by a larger one. A member with unlike atoms of an element gives the sort that its note names. Unless the quantity names an element, that atom can be of another element from one member to the next, as the one that binds comes first. Outside metals each face has its own zero, its vacuum level, so a change of binding energy between faces includes that of their potentials, and spectra wouldn't show it as it stands. Members can differ in their site and coverage, and their own records have the known errors."], "members": [{"member": "bare TiN(100)", "note": "1s of F in MoF6, bonded to Mo, and to Ti of the surface; counted from free MoF6's F bonded to Mo; its sort is unchecked against measurements", "r²SCAN": -6.02, "RPBE": -5.88, "PBEsol": -5.69}, {"member": "bare cubic TaN(100), distorted", "note": "1s of F in MoF6, bonded to Mo, and to Ta of the surface; counted from free MoF6's F bonded to Mo; its own record has a doubt; its sort is unchecked against measurements. Here the slab is probably too thin or too distorted, so Ta's lines may be off by 0.8 eV, which can be most of a shift, and others are less sure.", "r²SCAN": -5.05, "RPBE": -4.92, "PBEsol": -4.72}], "agreement": {"margin": 0.1, "all methods": {"on_each_member's_sign": {"agree": 2, "disagree": 0}, "on_each_pair's_order": {"agree": 1, "disagree": 0}}, "RPBE against r²SCAN": {"on_each_member's_sign": {"agree": 2, "disagree": 0}, "on_each_pair's_order": {"agree": 1, "disagree": 0}, "mean_difference": 0.135, "mean_absolute_difference_as_percent_of_the_mean_size": 2.4, "mean_absolute_difference_in_changes_between_members_as_percent_of_their_mean_size": 1.0}, "PBEsol against r²SCAN": {"on_each_member's_sign": {"agree": 2, "disagree": 0}, "on_each_pair's_order": {"agree": 1, "disagree": 0}, "mean_difference": 0.33, "mean_absolute_difference_as_percent_of_the_mean_size": 6.0, "mean_absolute_difference_in_changes_between_members_as_percent_of_their_mean_size": 0.0}}}, {"quantity": "shift from the substrate's own line, of a surface atom that the species has changed, in eV", "methods_and_checks": ["Plane-wave PAW DFT in VASP 6.6.1, as the difference of total energies with and without a core hole, corrected on a surface for the hole's periodic images. Each functional takes the same structure, which r²SCAN+rVV10 in our DFT code relaxed, mostly from a learned potential's proposal. Each element's binding energies are tied to one measured line, so the functionals' agreement on their size shows little, and it's their changes between members that test them. The runs have a frozen core, and on our test molecules r²SCAN's 2p shifts of Al, Si, P and S were on average 6 to 7% larger than all-electron PySCF's, by up to 0.6 eV, and some metals' were off by as large a share or more. A small shift whose initial- and final-state parts nearly cancel can be off by a larger one. A member with unlike atoms of an element gives the sort that its note names. Unless the quantity names an element, that atom can be of another element from one member to the next, as the one that binds comes first. Outside metals each face has its own zero, its vacuum level, so a change of binding energy between faces includes that of their potentials, and spectra wouldn't show it as it stands. Members can differ in their site and coverage, and their own records have the known errors."], "members": [{"member": "bare TiN(100)", "note": "2p3/2 of surface Ti bonded to 5 N, and to F of the species; its sort is unchecked against measurements", "r²SCAN": 0.24, "RPBE": 0.2, "PBEsol": 0.19}, {"member": "bare cubic TaN(100), distorted", "note": "4f7/2 of surface Ta bonded to 5 N, and to F of the species; its own record has a doubt; its sort is unchecked against measurements. Here the slab is probably too thin or too distorted, so Ta's lines may be off by 0.8 eV, which can be most of a shift, and others are less sure.", "r²SCAN": 0.12, "RPBE": 0.06, "PBEsol": 0.04}], "agreement": {"margin": 0.1, "all methods": {"on_each_member's_sign": {"agree": 1, "disagree": 0, "too_close_to_tell": 1}, "on_each_pair's_order": {"agree": 1, "disagree": 0}}, "RPBE against r²SCAN": {"on_each_member's_sign": {"agree": 1, "disagree": 0, "too_close_to_tell": 1}, "on_each_pair's_order": {"agree": 1, "disagree": 0}, "mean_difference": -0.05, "mean_absolute_difference_as_percent_of_the_mean_size": 27.8, "mean_absolute_difference_in_changes_between_members_as_percent_of_their_mean_size": 16.7}, "PBEsol against r²SCAN": {"on_each_member's_sign": {"agree": 1, "disagree": 0, "too_close_to_tell": 1}, "on_each_pair's_order": {"agree": 1, "disagree": 0}, "mean_difference": -0.065, "mean_absolute_difference_as_percent_of_the_mean_size": 36.1, "mean_absolute_difference_in_changes_between_members_as_percent_of_their_mean_size": 25.0}}}]}